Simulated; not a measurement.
{"formula": "Sc4SbAsSe2", "space_group": "P2/m", "property": "Mössbauer parameters", "of": {"nucleus": "121Sb"}, "method": {"name": "r²SCAN", "program": "dft", "known_error": "In our tests its isomer shifts missed 16 measured ones by 0.5 mm/s on average, and its quadrupole couplings missed 83 measured ones of various elements, three of them Sb's, by 10% in the median."}, "notes": ["The parameters are for atoms at rest. Velocities are for the γ ray of 37.13 keV. The coupling is eQVzz, for the ground level's tabulated quadrupole moment Q of −543 mb (Stone, IAEA, INDC(NDS)-0833, 2021).", "The isomer shift is against InSb, from the density at the nucleus by a straight line that is fitted to the measured shifts of 16 sites. In our tests that line put InSb itself at +0.47 mm/s, and not at zero. How well it ranks similar crystals hasn't been tested.", "Spin–orbit coupling is left out, which can move the gradients at and beside Sb. In our tests it moved some heavy elements' by next to nothing, and Bi's in Bi₂Se₃ by over half.", "Where the asymmetry is near 1, the signs and Vzz's axis say little."], "values": {"sites": {"Sb": {"isomer_shift_mm_per_s": 1.52, "quadrupole_coupling_mm_per_s": -0.49, "Vzz_1e21_V_per_m2": 1.12, "asymmetry": 0.87, "Vzz_axis": "along b"}}}, "structure": {"cell": {"a": 6.826, "b": 3.935, "c": 6.857, "beta": 109.33}, "sites": [["Sc", "2m", 0.2433, 0, 0.7349], ["Sc", "2n", 0.2529, 0.5, 0.2656], ["Sb", "1a", 0, 0, 0], ["As", "1f", 0, 0.5, 0.5], ["Se", "1e", 0.5, 0.5, 0], ["Se", "1g", 0.5, 0, 0.5]], "relaxed_in": "r²SCAN", "starting_structure": "a calculated one from the Alexandria database"}, "ground_state": {"method": "r²SCAN", "program": "dft", "energy_above_hull_meV_per_atom": 40, "magnetic_order": "none"}, "notes_on_the_results": {"notes": ["By Löwdin's projections, Sb's valence shell holds 1.56 s and 4.09 p electrons, of which the p orbital along the axis of Vzz holds 1.35 electrons, and the two across it 1.37 each on average. These counts move charge from anions to cations, so they compare only between sites with like neighbours, and to about 0.03 electron. In our tests an imbalance of under 0.2 electron followed the gradient poorly. In a few test crystals an s electron was worth about −19 mm/s of shift, and a p electron +1."]}, "run_times": {"this_property": ["r²SCAN single point with electric field gradients, 2 runs (8 atoms): 22 s (1,024 k-points) and 36 s (2,304 k-points) on 16 vCPUs (AMD EPYC).", "r²SCAN single point (8 atoms, 490 k-points): 9 s on 16 vCPUs (AMD EPYC).", "Together these used 18 vCPU-minutes."]}}